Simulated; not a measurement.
{"conductor": "MoSi2 (C11b)", "space_group": "I4/mmm (139)", "shape": "a free-standing wire along [110]", "atoms_in_the_bare_cut's_repeat": "Mo8Si16", "nominal_diameter_nm_at_r²SCAN's_lattice": 0.95, "series": ["The wires of MoSi2 (C11b) along [110]"], "about": "The ballistic conductance counts the channels that are open along the current, with the atoms at rest. It's the most that this perfect periodic structure could pass, with ideal contacts, and isn't a resistivity: a real line conducts far less once it's longer than a mean free path, and roughness can scatter its surface's states most.", "method": "Plane-wave PAW DFT in VASP, in r²SCAN, PBEsol, RPBE and PBEsol+SOC, at 450 eV, with the datasets Si and Mo_pv, about 11 Å of vacuum and no dipole correction. The structure is r²SCAN's, and in PBEsol and RPBE it's scaled evenly to that method's own bulk volume, without being relaxed again. PBEsol+SOC adds spin–orbit coupling to PBEsol's converged potential, without further self-consistency. The self-consistent run, which gives the work function, has a Gaussian smearing of 0.06 eV, and k-points that span 60 Å or more. In its fixed potential we took the bands and their slopes at 54 k-points in r²SCAN, on a mesh that is 3 times as fine near the Fermi level. Our own script then continued each level linearly across its cell of that mesh, found the chemical potential at 300 K, and averaged the number of open channels over the electrons' energies. The bulk's values are calculated likewise, along the same direction. The nominal diameter and cross-section are those of a cylinder that holds the conductor's atoms at the bulk's mean volume for an atom. The excess energy is at 0 K, over as much of the bulk crystal as its atoms make. 1 fΩ m² is 10⁻¹⁵ Ω m², and one quantum is 77.5 µS.", "structure_found_by": "Of the round cuts of about this diameter through the crystal, we took the one that breaks the fewest bonds for its girth and keeps near the formula, by a count of bonds and not by DFT. It keeps r²SCAN's bulk lattice along its axis, in the shortest repeat. PBEsol relaxed all its atoms, both as cut and from a shaken start with no symmetry. The shaken one ended 0.224 eV lower, and r²SCAN then relaxed that. Longer repeats and other packings weren't searched, so it needn't be the lowest form, and a real wire might reconstruct or break up. r²SCAN's relaxation has 0.1 eV of smearing, and k-points that span 40 Å or more. With those it also tried a start with parallel moments and one with mixed signs. No moment of 0.1 μB stayed that lowers the cell by 3 meV. r²SCAN's final run at that structure had no spin and a conductance along [110] of 0.399 per fΩ m². Another start ended 7 meV lower, with a largest moment of 0.12 μB and a conductance along [110] of 0.396 per fΩ m². On k-points that span 150 Å, a new start gained 3.9 meV at best. We then relaxed it once more, from that other start, with those k-points and the final run's smearing, and with each stage taking the last one's density. It then lay 4 meV below the first of those two states. The results are all at this last structure, where the other methods start from its moments, and take a start from larger ones only if it ends over 3 meV lower. Another magnetic order may be lower still.", "tests": "Our sums gave free electrons' exact conductance within 1% in one, two and three dimensions, but they can miscount at a node or a small gap, usually upwards, unless the mesh there is very fine. Several metals' bulk conductances are within about 1% of those that a second code, our DFT code, gave by another method, and CoSi's and CuAl2's within 3%. A finer mesh moved most tested bulks' by at most about 1%. In six wires, of Cu, Ru, Mo, NiAl, CoSi and NbAs, a cutoff of 600 eV, 5 Å more vacuum or denser k-points in the self-consistent run moved r²SCAN's conductance by at most 1.3%, its excess energy by 0.2% and its work function by 0.09 eV (2%). Two other settings matter more. ", "lab_check": "The conductance hasn't been checked against measurements. The work functions missed our check, on 24 clean faces of ten elements, in films of 1.5 nm or more, against Derry, Kern and Worth's recommended values (as arXiv:1902.07811 quotes them). On average r²SCAN's were 0.28 eV (5.9%) off, PBEsol's 0.20 eV (4.2%) and RPBE's 0.41 eV (8.7%), mostly too low, where our mark was 5%. Their changes between faces were 38 to 43% off, against a mark of 35%, though about 89% had the right sign.", "doubts": ["Some of these results are doubtful; see the notes after them."], "results": {"r²SCAN": {"ballistic_conductance_along": {"[110]": {"in_quanta_of_2e2_over_h": 3.6, "per_area_of_the_cross_section_per_fOhm_m2": 0.393, "the_bulk's_per_fOhm_m2": 0.113, "over_the_bulk's": 3.5, "quanta_with_the_chemical_potential_shifted_by_eV": {"-0.2": 2.47, "-0.1": 3.21, "+0.1": 4.15, "+0.2": 3.54}, "percent_in_the_up_spin": 51, "conductivity_over_the_bulk's_if_all_states_had_one_lifetime": 1.57}}, "density_of_states_at_the_chemical_potential_per_eV_and_atom_of_the_conductor": 0.563, "the_bulk's_density_of_states": 0.0679, "work_function_eV": 4.42, "excess_energy_eV_per_atom": 0.844, "excess_energy_per_nominal_surface_J_m2": 2.4, "moments_in_the_atoms'_spheres_muB": {"least": 0.0, "most": 0.12, "sum": 0.66}}, "PBEsol": {"lengths_scaled_by": 0.9975, "ballistic_conductance_along": {"[110]": {"in_quanta_of_2e2_over_h": 3.82, "per_area_of_the_cross_section_per_fOhm_m2": 0.42, "the_bulk's_per_fOhm_m2": 0.122, "over_the_bulk's": 3.45, "quanta_with_the_chemical_potential_shifted_by_eV": {"-0.2": 2.57, "-0.1": 2.76, "+0.1": 4.15, "+0.2": 3.57}, "conductivity_over_the_bulk's_if_all_states_had_one_lifetime": 1.38}}, "density_of_states_at_the_chemical_potential_per_eV_and_atom_of_the_conductor": 0.774, "the_bulk's_density_of_states": 0.0801, "work_function_eV": 4.43, "excess_energy_eV_per_atom": 0.919, "excess_energy_per_nominal_surface_J_m2": 2.63, "moments_in_the_atoms'_spheres_muB": "none"}, "RPBE": {"lengths_scaled_by": 1.0085, "ballistic_conductance_along": {"[110]": {"in_quanta_of_2e2_over_h": 3.88, "per_area_of_the_cross_section_per_fOhm_m2": 0.417, "the_bulk's_per_fOhm_m2": 0.116, "over_the_bulk's": 3.6, "quanta_with_the_chemical_potential_shifted_by_eV": {"-0.2": 2.68, "-0.1": 2.86, "+0.1": 4.27, "+0.2": 3.35}, "conductivity_over_the_bulk's_if_all_states_had_one_lifetime": 1.54}}, "density_of_states_at_the_chemical_potential_per_eV_and_atom_of_the_conductor": 0.764, "the_bulk's_density_of_states": 0.0802, "work_function_eV": 4.29, "excess_energy_eV_per_atom": 0.746, "excess_energy_per_nominal_surface_J_m2": 2.09, "moments_in_the_atoms'_spheres_muB": "none"}, "PBEsol+SOC": {"lengths_scaled_by": 0.9975, "ballistic_conductance_along": {"[110]": {"in_quanta_of_2e2_over_h": 3.73, "per_area_of_the_cross_section_per_fOhm_m2": 0.41, "the_bulk's_per_fOhm_m2": 0.121, "over_the_bulk's": 3.39, "quanta_with_the_chemical_potential_shifted_by_eV": {"-0.2": 2.12, "-0.1": 2.72, "+0.1": 3.96, "+0.2": 3.56}, "conductivity_over_the_bulk's_if_all_states_had_one_lifetime": 1.27}}, "density_of_states_at_the_chemical_potential_per_eV_and_atom_of_the_conductor": 0.784, "the_bulk's_density_of_states": 0.08}}, "agreement_on_the_conductance_per_area": {"[110]": {"range_across_methods_as_percent_of_their_mean": 6, "it_is": "above the bulk's in every method"}}, "inside_the_wire": {"about": "In r²SCAN. The shares of the conductance along [110] weigh each state by its projections on the atoms' spheres, which favour d orbitals.", "a_bond_joins_atoms_of_the_ideal_cut_within_A": 3.13, "percent_of_the_bulk's_bonds_lost": 27, "mean_change_in_a_bond's_length_percent": -0.8, "widest_distance_across_between_nuclei_A": 8.5, "percent_of_atoms_that_lost_a_bond": 75, "percent_of_the_conductance_on_those": 81}, "structure_in_r²SCAN": {"repeat_A": [[4.5302, 0.0, 0.0]], "currents'_directions": {"[110]": [1.0, 0.0, 0.0]}, "atoms_A": [["Si", 2.315, 3.766, 8.477], ["Mo", 0.034, 3.82, 7.177], ["Si", 0.059, 3.785, 9.739], ["Si", 0.049, 6.05, 8.48], ["Mo", 2.299, 6.0, 7.18], ["Si", 2.324, 6.029, 9.742], ["Si", 2.142, 3.823, 5.858], ["Mo", 2.323, 3.826, 11.049], ["Si", 0.087, 1.547, 8.508], ["Si", -0.124, 5.999, 5.86], ["Mo", 0.058, 5.984, 11.052], ["Mo", 2.36, 1.665, 7.175], ["Si", 2.324, 1.572, 9.766], ["Si", 0.114, 1.144, 6.176], ["Mo", 0.057, 1.622, 10.936], ["Si", 0.064, 3.638, 12.215], ["Si", 2.35, 8.27, 8.517], ["Si", -0.607, 2.879, 4.775], ["Mo", 0.094, 8.155, 7.183], ["Si", 0.058, 8.241, 9.775], ["Si", 2.328, 6.169, 12.218], ["Si", 1.657, 6.947, 4.78], ["Si", 2.378, 8.679, 6.185], ["Mo", 2.321, 8.188, 10.944]], "their_moments_muB": [0.0, 0.08, 0.0, 0.0, 0.08, 0.0, 0.0, 0.1, 0.0, 0.0, 0.1, 0.01, 0.0, 0.0, 0.12, 0.0, 0.0, 0.02, 0.01, 0.0, 0.0, 0.02, 0.0, 0.12]}, "notes_on_the_results": {"doubts": ["An atom moved by 1.1 Å from the ideal cut, so this has partly rebuilt itself, and may no longer have the named faces or the crystal's packing.", "It has moments in r²SCAN, unlike the bulk in these runs. r²SCAN tends to overestimate a metal's moments, so they may be too large or spurious.", "The methods differ by over half on the largest moment, which is part of their spread.", "In r²SCAN two starts ended in different states of the spins, and this is the lowest that we found."]}, "run_times": ["r²SCAN relaxation of a bulk crystal, in VASP, 2 runs (3 atoms): 66 to 120 s each on 16 vCPUs (AMD EPYC).", "r²SCAN bands of a bulk crystal, in VASP (3 atoms): 1,870 s on 32 vCPUs (AMD EPYC).", "PBEsol relaxation of a bulk crystal, in VASP, 2 runs (3 atoms): 22 to 82 s each on 16 vCPUs (AMD EPYC).", "PBEsol bands of a bulk crystal, in VASP (3 atoms): 636 s on 32 vCPUs (AMD EPYC).", "RPBE relaxation of a bulk crystal, in VASP, 2 runs (3 atoms): 21 to 88 s each on 16 vCPUs (AMD EPYC).", "RPBE bands of a bulk crystal, in VASP (3 atoms): 575 s on 32 vCPUs (AMD EPYC).", "PBEsol bands with spin–orbit coupling of a bulk crystal, in VASP (3 atoms): 6,465 s on 32 vCPUs (AMD EPYC).", "PBEsol relaxation of a wire, in VASP, which ended unfinished (24 atoms): 692 s on 32 vCPUs (AMD EPYC).", "PBEsol relaxation of a wire, in VASP, 2 runs (24 atoms): 144 to 509 s each on 32 vCPUs (AMD EPYC).", "r²SCAN relaxation of a wire, in VASP (24 atoms): 610 s on 32 vCPUs (AMD EPYC).", "r²SCAN single point of a wire, in VASP, 7 runs (24 atoms): 362 to 2,483 s each on 32 vCPUs (AMD EPYC, Intel Xeon).", "r²SCAN bands of a wire, in VASP, 2 runs (24 atoms): 1,135 to 3,583 s each on 32 vCPUs (Intel Xeon).", "r²SCAN single point of a bulk crystal, in VASP (3 atoms): 196 s on 16 vCPUs (AMD EPYC).", "PBEsol bands of a wire, in VASP, 2 runs (24 atoms): 724 to 1,343 s each on 32 vCPUs (Intel Xeon).", "PBEsol single point of a bulk crystal, in VASP (3 atoms): 104 s on 16 vCPUs (AMD EPYC).", "RPBE bands of a wire, in VASP, 2 runs (24 atoms): 588 to 1,597 s each on 32 vCPUs (AMD EPYC).", "RPBE single point of a bulk crystal, in VASP (3 atoms): 334 s on 16 vCPUs (AMD EPYC).", "PBEsol bands with spin–orbit coupling of a wire, in VASP, 2 runs (24 atoms): 2,459 to 2,920 s each on 32 vCPUs (AMD EPYC, Intel Xeon).", "r²SCAN relaxation and then bands of a wire, in VASP (24 atoms): 4,503 s on 32 vCPUs (Intel Xeon).", "PBEsol single point of a wire, in VASP (24 atoms): 239 s on 32 vCPUs (AMD EPYC).", "RPBE single point of a wire, in VASP (24 atoms): 226 s on 32 vCPUs (Intel Xeon)."]}